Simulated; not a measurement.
{"formula": "In4Br7", "space_group": "C2/c", "property": "spin–orbit splittings at the band edges", "method": {"name": "r²SCAN with spin–orbit coupling", "program": "dft", "known_error": "In our tests on 11 semiconductors with no atom heavier than tellurium, r²SCAN's split-off energies were typically 5% under the measured ones (in Carrier and Wei, arXiv:cond-mat/0403409), while its gaps are usually too narrow, and its spin splittings have had only one test against measurement (Sakano et al., arXiv:1205.3005)."}, "notes": ["The bands, and so the gap, were made self-consistent with spin–orbit coupling, with no atom moved.", "The crystal has an inversion, which with time reversal keeps every level twofold, so no band's spins are split.", "Coordinates of k are in the reciprocal axes of the conventional cell.", "The remaining notes are on the crystal's structure and ground state.", "The gap of a halide in r²SCAN+rVV10 is typically 25 to 35% too narrow, by our tests."], "structure": {"cell": {"a": 13.104, "b": 7.484, "c": 30.871, "beta": 98.24}, "sites": [["In", "4c", 0.25, 0.25, 0], ["In", "4e", 0, 0.1934, 0.25], ["In", "8f", 0.0734, 0.2491, 0.4715], ["In", "8f", 0.1404, 0.2244, 0.6829], ["In", "8f", 0.2102, 0.2444, 0.8734], ["Br", "8f", 0.0156, 0.0109, 0.1492], ["Br", "8f", 0.0682, 0.3028, 0.9493], ["Br", "8f", 0.0738, 0.4696, 0.1626], ["Br", "8f", 0.1579, 0.1602, 0.7643], ["Br", "8f", 0.1589, 0.0257, 0.05], ["Br", "8f", 0.1851, 0.32, 0.34], ["Br", "8f", 0.2091, 0.4725, 0.5506]], "relaxed_in": "r²SCAN+rVV10", "starting_structure": "a calculated one from the Materials Project"}, "values": {"r²SCAN_gap_without_the_coupling_eV": 2.36, "r²SCAN_gap_with_the_coupling_eV": 2.34, "valence_top_at": "near k = (0.58, 0, −0.33)", "conduction_bottom_at": "Γ", "valence_spin_splitting_meV": 0, "valence_spin_splitting_coefficient_α_eV_Å": 0, "conduction_spin_splitting_meV": 0, "conduction_spin_splitting_coefficient_α_eV_Å": 0}, "ground_state": {"method": "r²SCAN+rVV10", "program": "dft", "energy_above_hull_meV_per_atom": 28, "magnetic_order": "none"}, "notes_on_the_results": {"notes": ["Without the coupling, neither edge is a threefold level that lies clear of the other bands, so no split-off energy is given."]}, "run_times": {"this_property": ["r²SCAN single point, 2 runs (44 atoms): 8 s (9 k-points) and 19 s (30 k-points) on 16 vCPUs (AMD EPYC).", "r²SCAN single point with band energies, 3 runs (44 atoms, 9 k-points): from 15 s (bands at 11 k-points) to 28 s (bands at 32 k-points) on 16 vCPUs (AMD EPYC), summing to 70 s.", "r²SCAN+SOC single point with band energies (44 atoms, 9 k-points, with a search for the band edges over many further k-points): 76 s on 16 vCPUs (AMD EPYC).", "Together these used 46 vCPU-minutes."]}}